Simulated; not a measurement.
{"material": "W₂B on Si(111)", "family": "metallic compounds on silicon and germanium", "design": {"semiconductor": "Si", "face": "(111)", "contact": "W2B"}, "name": "W₂B on Si(111)", "semiconductor": "Si", "semiconductor_face": "(111)", "contact": "W2B", "contact_structure": "relaxed from COD 1511333", "contact_space_group": "I4/mcm", "spin": "none, so any magnetic order is left out", "terminating_element": null, "segregated_element": null, "method": "Periodic cells of alternating semiconductor and contact, each with two interfaces and its own orientation of the contact, which takes the strain. The learned potential PET-MAD chose each cell's endings and arrangement. Our DFT code then relaxed all but the semiconductor's middle in r²SCAN (PAW, 480 eV). A barrier joins r²SCAN's Fermi level to the bulk's HSE06 band edges through the electrostatic potential in that middle, with spin–orbit coupling in the valence edge. It and the interface energy are means of the cell's two interfaces. The interface energy is against the bulk semiconductor and the strained contact, whose strain energy is the learned potential's, at the chemical potentials given, which are in the middle of any range that is left free, and against the pure element for any added atoms. That with no reservoir has each cell at the potentials that favour it least, of those that the two crystals allow. A relaxation has settled once its forces are under 0.12 eV/Å and the next step promises under 0.03 eV, or once they are under 0.35 eV/Å and two steps have gained under 0.03 eV.", "check_against_measurements": {"summary": "This method failed its comparison with measurements on such contacts. Against published barriers of 12 compound contacts on Si and Ge, half of them sputtered nitrides and most with one reading, it was 0.30 eV off (root mean square). The difference between two contacts was 0.36 eV off, which is worse than the 0.26 eV of predicting none, and had the right sign in only 7 of 18 pairs that differ by 0.2 eV or more. Three of the nitrides, including the worst miss, had an amorphous layer at the interface, which the calculation lacks, but it fails without them too. SiGe and interface energies are unchecked. So these values are this method's, and aren't known to be a real contact's.", "properties": {}}, "notes": ["with one cell, the barrier is that of the arrangement found, and another search could give a different one", "every interface is clean and at 0 K; the search lets the outer 3 to 4 Å of each crystal mix, which for a reactive metal can take up most or all of the contact, as that may be only 11 Å thick", "the search is short and can miss the lowest arrangement, and the barriers have no image lowering or band bending", "the k-mesh is shifted to leave out the zone's centre, so states at a band's very edge aren't sampled; a negative barrier means that the Fermi level lies in the band, and its size is rough", "VASP supplied the band edges' small steps from the k-mesh to the true extrema, and the spin–orbit shift"], "electron_barrier_eV": 0.47, "hole_barrier_eV": 0.65, "hse06_band_gap_eV": 1.12, "interface_energy_J_per_m2": 1.64, "interface_energy_with_no_reservoir_J_per_m2": 1.71, "values_are": "means over the cells", "cells_without_a_result": 0, "barrier_standard_error_eV": 0.14, "barrier_standard_error_is": "from the 0.14 eV by which such a contact's cells usually scatter", "chemical_potentials_against_the_elements_eV": {"Si": 0.0, "W": -0.2, "B": -0.4}, "cells": [{"contact_face": "(101)", "contact_strains_percent": [5.1, -4.1], "area_angstrom2": 102.5, "formula": "B38Si120W80", "electron_barrier_eV": 0.47, "hole_barrier_eV": 0.65, "interface_energy_J_per_m2": 1.64, "rough_electron_barriers_at_the_semiconductors_upper_and_lower_faces_from_the_field_in_its_middle_eV": [0.38, 0.55], "k_mesh": [4, 2, 1], "largest_force_eV_per_angstrom": 0.083, "relaxation_settled": true, "thickest_mixed_layer_angstrom": 0.3, "contact_atoms": 118, "contact_atoms_over_3.6_angstrom_from_the_semiconductors": 74, "structure_from_the_learned_potential": {"lattice_angstrom": [[-7.693, 0.0, 0.0], [3.846, -13.324, 0.0], [4.539, -2.563, 37.473]], "species": ["W", "W", "W", "W", "W", "B", "B", "B", "B", "B", "W", "W", "W", "W", "W", "W", "W", "W", "W", "B", "B", "W", "B", "B", "W", "W", "W", "W", "Si", "W", "Si", "Si", "Si", "Si", "Si", "Si", "Si", "Si", "Si", "Si", "Si", "Si", "Si", "Si", "Si", "Si", "Si", "Si", "Si", "Si", "Si", "Si", "Si", "Si", "Si", "Si", "Si", "Si", "Si", "Si", "Si", "Si", "Si", "Si", "Si", "Si", "Si", "Si", "Si", "Si", "Si", "Si", "Si", "Si", "Si", "Si", "Si", "Si", "Si", "Si", "Si", "Si", "Si", "Si", "Si", "Si", "Si", "Si", "Si", "Si", "Si", "Si", "Si", "Si", "Si", "Si", "Si", "Si", "Si", "Si", "Si", "Si", "Si", "Si", "Si", "Si", "Si", "Si", "Si", "Si", "Si", "Si", "Si", "Si", "Si", "Si", "Si", "Si", "Si", "Si", "Si", "Si", "Si", "Si", "Si", "Si", "Si", "Si", "Si", "Si", "Si", "Si", "Si", "Si", "Si", "Si", "Si", "Si", "Si", "Si", "Si", "Si", "Si", "Si", "Si", "Si", "Si", "Si", "Si", "W", "W", "W", "W", "W", "B", "B", "W", "B", "W", "W", "W", "B", "W", "W", "W", "W", "W", "W", "B", "B", "B", "B", "B", "W", "W", "W", "W", "W", "W", "W", "W", "W", "W", "B", "B", "B", "B", "B", "W", "W", "W", "W", "W", "W", "W", "W", "W", "W", "B", "B", "B", "B", "B", "W", "W", "W", "W", "W", "W", "W", "W", "W", "W", "B", "B", "B", "B", "B", "W", "W", "W", "W", "W", "W", "W", "W", "W", "W", "B", "B", "B", "B", "B", "W", "W", "W", "W", "W"], "cartesian_positions_angstrom": [[-4.972, -6.531, -14.382], [-4.989, -1.179, -14.327], [-1.138, -9.192, -14.294], [2.708, -11.846, -14.305], [-1.129, -3.863, -14.232], [1.125, -4.814, -13.952], [1.064, -10.15, -13.902], [-2.793, -7.446, -13.925], [-2.822, -12.796, -13.865], [-2.782, -2.136, -13.824], [-4.227, -3.94, -13.774], [-4.209, -9.295, -13.781], [-0.414, -6.587, -13.752], [-0.43, -11.916, -13.744], [-0.425, -1.307, -13.74], [1.166, -8.341, -12.528], [-6.487, -3.044, -12.465], [-2.694, -0.273, -12.465], [-2.744, -5.666, -12.444], [-4.159, -2.123, -12.44], [-4.17, -7.474, -12.502], [-2.699, -11.011, -12.356], [3.492, -12.821, -12.397], [-0.279, -10.093, -12.322], [-5.781, -5.817, -11.949], [-1.958, -8.272, -11.91], [-5.788, -0.385, -11.893], [1.884, -10.998, -11.824], [-0.453, -4.782, -11.741], [-2.166, -2.889, -11.539], [-4.326, -4.0, -11.099], [-4.295, -9.128, -11.12], [-0.364, -1.264, -11.092], [-0.347, -11.906, -11.034], [-0.104, -6.966, -10.72], [-3.83, -6.803, -10.461], [-3.876, -12.181, -10.404], [-3.751, -1.08, -10.321], [-1.717, -10.058, -10.264], [-5.811, -2.336, -10.178], [-1.93, -3.307, -8.632], [1.937, -10.048, -8.517], [-0.022, -6.684, -8.318], [-3.839, -13.207, -8.232], [-3.749, -0.082, -8.159], [-3.821, -6.671, -8.135], [-5.799, -3.214, -8.039], [-1.883, -10.027, -8.002], [-0.12, -2.173, -7.505], [-1.891, -5.481, -7.524], [-5.804, -5.541, -7.506], [0.098, -8.89, -7.482], [-3.904, -8.935, -7.468], [1.934, -12.147, -7.447], [-1.846, -12.281, -7.426], [-3.741, -2.284, -7.405], [0.0, -2.221, -5.104], [1.923, -12.214, -5.104], [0.0, -8.883, -5.104], [-3.846, -2.221, -5.104], [-1.923, -12.214, -5.104], [-3.846, -8.883, -5.104], [-5.77, -5.552, -5.104], [-1.923, -5.552, -5.104], [-5.77, -1.11, -4.318], [-3.846, -11.104, -4.318], [1.923, -7.773, -4.318], [-1.923, -1.11, -4.318], [0.0, -11.104, -4.318], [-1.923, -7.773, -4.318], [-3.846, -4.442, -4.318], [0.0, -4.442, -4.318], [-5.77, -1.11, -1.963], [-3.846, -11.104, -1.963], [1.923, -7.773, -1.963], [-1.923, -1.11, -1.963], [0.0, -11.104, -1.963], [-1.923, -7.773, -1.963], [-3.846, -4.442, -1.963], [0.0, -4.442, -1.963], [-3.846, 0.0, -1.178], [-1.923, -9.993, -1.178], [-3.846, -6.662, -1.178], [0.0, 0.0, -1.178], [1.923, -9.993, -1.178], [0.0, -6.662, -1.178], [-1.923, -3.331, -1.178], [-5.77, -3.331, -1.178], [-3.846, 0.0, 1.178], [-1.923, -9.993, 1.178], [-3.846, -6.662, 1.178], [0.0, 0.0, 1.178], [1.923, -9.993, 1.178], [0.0, -6.662, 1.178], [-1.923, -3.331, 1.178], [-5.77, -3.331, 1.178], [1.923, -12.214, 1.963], [0.0, -8.883, 1.963], [-1.923, -5.552, 1.963], [-1.923, -12.214, 1.963], [-3.846, -8.883, 1.963], [-5.77, -5.552, 1.963], [0.0, -2.221, 1.963], [-3.846, -2.221, 1.963], [1.923, -12.214, 4.318], [0.0, -8.883, 4.318], [-1.923, -5.552, 4.318], [-1.923, -12.214, 4.318], [-3.846, -8.883, 4.318], [-5.77, -5.552, 4.318], [0.0, -2.221, 4.318], [-3.846, -2.221, 4.318], [-3.846, -11.104, 5.104], [1.923, -7.773, 5.104], [0.0, -4.442, 5.104], [0.0, -11.104, 5.104], [-1.923, -7.773, 5.104], [-3.846, -4.442, 5.104], [-5.77, -1.11, 5.104], [-1.923, -1.11, 5.104], [-2.007, -7.788, 7.411], [-3.817, -4.407, 7.432], [0.045, -4.336, 7.458], [-3.806, -11.217, 7.472], [0.023, -11.156, 7.483], [1.897, -7.826, 7.5], [-5.798, -1.066, 7.479], [-1.875, -1.086, 7.501], [-0.068, -6.596, 7.955], [-1.903, -10.012, 8.195], [-3.907, -6.618, 8.215], [1.972, -10.104, 8.233], [-5.682, -3.263, 8.261], [-1.91, -3.308, 8.278], [-3.842, -0.052, 8.314], [-7.676, -0.05, 8.533], [-1.074, -6.481, 9.973], [2.103, -10.721, 10.493], [-4.93, -2.851, 10.485], [-2.135, -10.129, 10.518], [-3.962, -6.429, 10.546], [-2.412, -2.945, 10.553], [-3.789, -0.752, 10.609], [-0.213, -8.422, 10.874], [-7.647, -0.119, 11.194], [-3.705, -8.549, 11.462], [0.06, -11.021, 11.516], [0.23, -5.498, 11.578], [-3.639, -4.494, 12.12], [-2.063, -6.582, 12.285], [-2.19, -11.839, 12.347], [-2.024, -1.152, 12.351], [1.683, -9.116, 12.403], [-6.048, -3.752, 12.499], [0.16, -1.977, 12.606], [0.049, -12.732, 12.78], [-5.304, -1.176, 12.706], [0.142, -7.383, 12.819], [2.427, -11.879, 12.781], [-5.262, -6.467, 12.794], [-1.327, -3.725, 12.866], [-3.866, -10.11, 12.932], [-1.469, -9.197, 12.924], [-3.774, -2.914, 14.162], [-7.564, -0.263, 14.188], [-3.751, -8.22, 14.185], [0.14, -10.911, 14.202], [0.081, -5.59, 14.226], [2.53, -10.075, 14.336], [-1.328, -12.734, 14.305], [-1.393, -7.391, 14.381], [-5.27, -4.732, 14.404], [-1.426, -2.05, 14.42], [-3.018, -5.62, 14.675], [-3.024, -0.323, 14.729], [-2.994, -11.017, 14.779], [0.833, -8.31, 14.798], [0.8, -2.932, 14.802], [-5.404, -1.101, 15.924], [2.266, -11.771, 15.923], [-5.415, -6.441, 15.936], [-1.59, -3.801, 15.924], [-1.582, -9.118, 15.941], [0.598, -4.706, 16.377], [-3.233, -2.051, 16.346], [0.582, -10.049, 16.393], [-3.224, -7.359, 16.335], [-3.269, -12.718, 16.394], [-4.713, -3.842, 16.516], [-0.88, -1.188, 16.531], [-4.709, -9.183, 16.516], [-0.886, -6.52, 16.53], [-0.876, -11.864, 16.516], [0.707, -2.897, 17.803], [-3.132, -0.236, 17.793], [0.712, -8.226, 17.801], [-3.142, -5.561, 17.785], [-3.134, -10.89, 17.8], [-0.773, -4.7, 17.936], [-4.622, -2.034, 17.932], [-0.757, -10.04, 17.924], [-4.619, -7.366, 17.94], [3.087, -12.694, 17.928], [1.403, -5.643, 18.366], [-2.45, -2.978, 18.364], [1.409, -10.982, 18.365], [-2.449, -8.308, 18.364], [-6.287, -0.32, 18.371], [-1.001, -11.762, 19.539], [-4.847, -9.098, 19.547], [-4.847, -3.766, 19.549], [-1.002, -1.101, 19.549], [-1.002, -6.428, 19.549], [-6.528, -2.046, 19.999], [1.164, -12.711, 19.989], [1.171, -7.366, 19.989], [-2.683, -4.708, 19.986], [-2.677, -10.038, 19.988], [-4.156, -1.191, 20.124], [-4.151, -11.847, 20.125], [-4.152, -6.513, 20.133], [-0.311, -3.849, 20.123], [-0.308, -9.176, 20.112], [-6.407, -0.22, 21.402], [1.289, -10.879, 21.382], [1.297, -5.539, 21.407], [-2.579, -2.887, 21.41], [-2.584, -8.216, 21.4], [-0.176, -2.029, 21.528], [-0.178, -12.694, 21.518], [-0.17, -7.354, 21.514], [-4.046, -4.712, 21.551], [-4.038, -10.032, 21.552], [-5.715, -2.973, 21.996], [-1.868, -0.321, 21.987], [1.998, -8.284, 21.984], [-1.872, -5.638, 21.979], [-1.872, -10.979, 21.983]]}, "structure_relaxed_in_r2scan": {"lattice_angstrom": [[-7.693, 0.0, 0.0], [3.846, -13.324, 0.0], [4.652, -2.599, 37.459]], "species": ["W", "W", "W", "W", "W", "B", "B", "B", "B", "B", "W", "W", "W", "W", "W", "W", "W", "W", "W", "B", "B", "W", "B", "B", "W", "W", "W", "W", "Si", "W", "Si", "Si", "Si", "Si", "Si", "Si", "Si", "Si", "Si", "Si", "Si", "Si", "Si", "Si", "Si", "Si", "Si", "Si", "Si", "Si", "Si", "Si", "Si", "Si", "Si", "Si", "Si", "Si", "Si", "Si", "Si", "Si", "Si", "Si", "Si", "Si", "Si", "Si", "Si", "Si", "Si", "Si", "Si", "Si", "Si", "Si", "Si", "Si", "Si", "Si", "Si", "Si", "Si", "Si", "Si", "Si", "Si", "Si", "Si", "Si", "Si", "Si", "Si", "Si", "Si", "Si", "Si", "Si", "Si", "Si", "Si", "Si", "Si", "Si", "Si", "Si", "Si", "Si", "Si", "Si", "Si", "Si", "Si", "Si", "Si", "Si", "Si", "Si", "Si", "Si", "Si", "Si", "Si", "Si", "Si", "Si", "Si", "Si", "Si", "Si", "Si", "Si", "Si", "Si", "Si", "Si", "Si", "Si", "Si", "Si", "Si", "Si", "Si", "Si", "Si", "Si", "Si", "Si", "Si", "W", "W", "W", "W", "W", "B", "B", "W", "B", "W", "W", "W", "B", "W", "W", "W", "W", "W", "W", "B", "B", "B", "B", "B", "W", "W", "W", "W", "W", "W", "W", "W", "W", "W", "B", "B", "B", "B", "B", "W", "W", "W", "W", "W", "W", "W", "W", "W", "W", "B", "B", "B", "B", "B", "W", "W", "W", "W", "W", "W", "W", "W", "W", "W", "B", "B", "B", "B", "B", "W", "W", "W", "W", "W", "W", "W", "W", "W", "W", "B", "B", "B", "B", "B", "W", "W", "W", "W", "W"], "cartesian_positions_angstrom": [[-4.968, -6.546, -14.372], [-4.961, -1.203, -14.338], [-1.133, -9.214, -14.292], [2.732, -11.88, -14.264], [-1.12, -3.883, -14.198], [1.125, -4.834, -13.96], [1.13, -10.149, -13.944], [-2.738, -7.464, -13.982], [-2.737, -12.809, -13.959], [-2.732, -2.144, -13.875], [-4.218, -3.933, -13.746], [-4.229, -9.267, -13.778], [-0.416, -6.579, -13.74], [-0.421, -11.89, -13.717], [-0.424, -1.282, -13.715], [1.116, -8.37, -12.506], [-6.473, -3.04, -12.478], [-2.735, -0.338, -12.443], [-2.727, -5.718, -12.45], [-4.189, -2.122, -12.415], [-4.245, -7.472, -12.458], [-2.751, -11.046, -12.395], [3.404, -12.816, -12.298], [-0.348, -10.087, -12.287], [-5.817, -5.833, -11.962], [-1.982, -8.31, -11.912], [-5.766, -0.383, -11.928], [1.827, -10.983, -11.805], [-0.457, -4.759, -11.736], [-2.186, -2.907, -11.444], [-4.3, -4.113, -11.067], [-4.314, -9.142, -11.131], [-0.334, -1.299, -11.102], [-0.364, -11.916, -11.021], [-0.17, -6.937, -10.734], [-3.909, -6.743, -10.46], [-3.855, -12.174, -10.377], [-3.776, -1.026, -10.273], [-1.755, -10.108, -10.261], [-5.763, -2.38, -10.211], [-1.969, -3.308, -8.677], [1.92, -10.077, -8.532], [-0.057, -6.679, -8.346], [-3.859, -13.237, -8.21], [-3.772, -0.066, -8.135], [-3.832, -6.669, -8.143], [-5.801, -3.236, -8.055], [-1.91, -10.028, -7.996], [-0.15, -2.209, -7.507], [-1.91, -5.456, -7.527], [-5.824, -5.552, -7.517], [0.084, -8.891, -7.504], [-3.929, -8.929, -7.473], [1.929, -12.15, -7.438], [-1.875, -12.276, -7.412], [-3.749, -2.289, -7.401], [0.0, -2.221, -5.104], [1.923, -12.214, -5.104], [0.0, -8.883, -5.104], [-3.846, -2.221, -5.104], [-1.923, -12.214, -5.104], [-3.846, -8.883, -5.104], [-5.77, -5.552, -5.104], [-1.923, -5.552, -5.104], [-5.77, -1.11, -4.318], [-3.846, -11.104, -4.318], [1.923, -7.773, -4.318], [-1.923, -1.11, -4.318], [0.0, -11.104, -4.318], [-1.923, -7.773, -4.318], [-3.846, -4.442, -4.318], [0.0, -4.442, -4.318], [-5.77, -1.11, -1.963], [-3.846, -11.104, -1.963], [1.923, -7.773, -1.963], [-1.923, -1.11, -1.963], [0.0, -11.104, -1.963], [-1.923, -7.773, -1.963], [-3.846, -4.442, -1.963], [0.0, -4.442, -1.963], [-3.846, 0.0, -1.178], [-1.923, -9.993, -1.178], [-3.846, -6.662, -1.178], [0.0, 0.0, -1.178], [1.923, -9.993, -1.178], [0.0, -6.662, -1.178], [-1.923, -3.331, -1.178], [-5.77, -3.331, -1.178], [-3.846, 0.0, 1.178], [-1.923, -9.993, 1.178], [-3.846, -6.662, 1.178], [0.0, 0.0, 1.178], [1.923, -9.993, 1.178], [0.0, -6.662, 1.178], [-1.923, -3.331, 1.178], [-5.77, -3.331, 1.178], [1.923, -12.214, 1.963], [0.0, -8.883, 1.963], [-1.923, -5.552, 1.963], [-1.923, -12.214, 1.963], [-3.846, -8.883, 1.963], [-5.77, -5.552, 1.963], [0.0, -2.221, 1.963], [-3.846, -2.221, 1.963], [1.923, -12.214, 4.318], [0.0, -8.883, 4.318], [-1.923, -5.552, 4.318], [-1.923, -12.214, 4.318], [-3.846, -8.883, 4.318], [-5.77, -5.552, 4.318], [0.0, -2.221, 4.318], [-3.846, -2.221, 4.318], [-3.846, -11.104, 5.104], [1.923, -7.773, 5.104], [0.0, -4.442, 5.104], [0.0, -11.104, 5.104], [-1.923, -7.773, 5.104], [-3.846, -4.442, 5.104], [-5.77, -1.11, 5.104], [-1.923, -1.11, 5.104], [-1.986, -7.798, 7.4], [-3.805, -4.405, 7.436], [0.055, -4.335, 7.465], [-3.807, -11.208, 7.472], [0.024, -11.159, 7.488], [1.902, -7.818, 7.51], [-5.78, -1.056, 7.483], [-1.852, -1.073, 7.499], [-0.069, -6.591, 7.966], [-1.906, -10.008, 8.22], [-3.882, -6.627, 8.207], [1.969, -10.086, 8.227], [-5.672, -3.253, 8.267], [-1.899, -3.3, 8.281], [-3.819, -0.054, 8.328], [-7.657, -0.032, 8.557], [-0.996, -6.494, 10.04], [2.089, -10.732, 10.474], [-4.902, -2.884, 10.497], [-2.087, -10.154, 10.554], [-3.806, -6.436, 10.541], [-2.363, -2.995, 10.586], [-3.736, -0.812, 10.622], [-0.104, -8.453, 10.865], [-7.597, -0.153, 11.182], [-3.636, -8.544, 11.524], [0.105, -11.069, 11.572], [0.313, -5.526, 11.587], [-3.585, -4.543, 12.159], [-2.018, -6.598, 12.366], [-2.13, -11.875, 12.374], [-1.968, -1.183, 12.365], [1.762, -9.157, 12.417], [-5.957, -3.792, 12.537], [0.209, -2.012, 12.571], [0.149, -12.792, 12.734], [-5.267, -1.217, 12.74], [0.247, -7.426, 12.796], [2.499, -11.915, 12.751], [-5.181, -6.509, 12.82], [-1.272, -3.772, 12.875], [-3.792, -10.189, 12.941], [-1.374, -9.209, 12.935], [-3.691, -2.957, 14.167], [-7.514, -0.312, 14.194], [-3.679, -8.292, 14.189], [0.215, -10.972, 14.234], [0.172, -5.646, 14.223], [2.57, -10.139, 14.367], [-1.32, -12.782, 14.361], [-1.366, -7.429, 14.46], [-5.22, -4.768, 14.457], [-1.378, -2.08, 14.438], [-2.967, -5.643, 14.703], [-2.961, -0.337, 14.733], [-2.931, -11.048, 14.802], [0.881, -8.344, 14.797], [0.856, -2.958, 14.8], [-5.287, -1.165, 15.95], [2.374, -11.825, 15.964], [-5.3, -6.506, 15.964], [-1.481, -3.851, 15.948], [-1.477, -9.174, 15.972], [0.77, -4.746, 16.305], [-3.082, -2.09, 16.287], [0.735, -10.088, 16.348], [-3.071, -7.4, 16.274], [-3.116, -12.773, 16.33], [-4.622, -3.851, 16.539], [-0.8, -1.198, 16.545], [-4.628, -9.195, 16.538], [-0.793, -6.516, 16.545], [-0.782, -11.876, 16.527], [0.772, -2.971, 17.79], [-3.074, -0.311, 17.79], [0.772, -8.292, 17.791], [-3.084, -5.64, 17.787], [-3.075, -10.971, 17.794], [-0.785, -4.733, 18.023], [-4.632, -2.074, 18.029], [-0.755, -10.082, 18.001], [-4.629, -7.408, 18.034], [3.072, -12.736, 18.026], [1.448, -5.653, 18.359], [-2.404, -2.991, 18.349], [1.46, -10.994, 18.358], [-2.393, -8.321, 18.349], [-6.238, -0.335, 18.36], [-0.882, -11.832, 19.564], [-4.725, -9.168, 19.569], [-4.72, -3.842, 19.576], [-0.883, -1.177, 19.571], [-0.883, -6.49, 19.561], [-6.35, -2.09, 19.909], [1.349, -12.749, 19.906], [1.35, -7.408, 19.914], [-2.496, -4.75, 19.907], [-2.496, -10.078, 19.9], [-4.042, -1.195, 20.139], [-4.048, -11.857, 20.143], [-4.047, -6.518, 20.148], [-0.208, -3.854, 20.136], [-0.196, -9.18, 20.113], [-6.32, -0.298, 21.386], [1.355, -10.95, 21.373], [1.378, -5.608, 21.391], [-2.498, -2.971, 21.399], [-2.49, -8.297, 21.386], [-0.173, -2.061, 21.61], [-0.179, -12.741, 21.596], [-0.16, -7.387, 21.581], [-4.039, -4.752, 21.64], [-4.029, -10.061, 21.623], [-5.641, -2.988, 21.965], [-1.811, -0.328, 21.963], [2.053, -8.304, 21.964], [-1.811, -5.663, 21.977], [-1.813, -11.001, 21.954]]}}], "notes_on_the_results": {"notes": ["the search could add or remove atoms at the chemical potentials given, as if from a reservoir, and the interface energy includes what that gained; had the two crystals been their only source, with pure elements left over, the same cells would give 1.71 J/m², or less if those elements reacted in turn"]}, "run_times": ["structure search with the learned potential PET-MAD, 2 runs (122 to 238 atoms): 930 to 1,550 s each on 16 vCPUs (AMD EPYC).", "r²SCAN relaxation in our DFT code (238 atoms): 738 s on 16 vCPUs (AMD EPYC).", "r²SCAN single point in our DFT code (238 atoms): 1,789 s on 16 vCPUs (Intel Xeon)."]}